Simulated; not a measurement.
{"formula": "Lu2Ge2O7", "space_group": "P4_12_12", "property": "vacancy", "of": {"defect": "Ge vacancy", "charge": 0}, "method": {"name": "r²SCAN supercell, relaxed in a fixed cell", "program": "dft", "known_error": "In 25 pure metals the vacancy's energy was 0.3 eV from the measured one on average and up to 1.1 eV off, and five vacancies other than O's in compounds with a gap were 0.2 to 1.1 eV too low; no alloy or metallic compound was checked, and of magnetic compounds only two oxides, whose O vacancies were 0.3 and 0.9 eV too high."}, "notes": ["It is in a supercell of 88 atoms that repeats every 9.5 Å.", "In the compound the chemical potential of Ge is at most its element's, and wherever it is lower, the vacancy costs less by as much.", "Only the neutral defect was calculated, though in a crystal with a gap a charged one may cost less.", "The remaining notes are on the crystal's structure and ground state.", "A real form can lie above another if it is made at high pressure or temperature. DFT can also misrank two forms, as r²SCAN puts rutile above anatase, and hcp Co above bcc.", "The gap in r²SCAN is typically 20 to 30% too narrow, by our tests."], "caution": "Some of these results are doubtful; see the notes after them.", "structure": {"cell": {"a": 6.726, "c": 12.235}, "sites": [["Lu", "8b", 0.1271, 0.3559, 0.1143], ["Ge", "8b", 0.101, 0.1496, 0.6322], ["O", "4a", 0.8045, 0.8045, 0], ["O", "8b", 0.0362, 0.0783, 0.871], ["O", "8b", 0.0646, 0.6624, 0.1793], ["O", "8b", 0.1429, 0.3216, 0.2938]], "relaxed_in": "r²SCAN", "starting_structure": "a calculated one from the Materials Project"}, "values": {"formation_energy_with_its_atom_put_in_its_element_eV": 9.38, "element_as": "Ge (space group Fd-3m)", "change_of_net_moment_muB": 0.0}, "ground_state": {"method": "r²SCAN", "program": "dft", "energy_above_hull_meV_per_atom": 18, "magnetic_order": "none"}, "notes_on_the_results": {"notes": ["With no atom moved, it would take 14.73 eV in a run without spin, and perhaps far less with spin.", "Relaxing moves the nearest atoms: 4 O by between 0.84 Å inwards and 0.26 Å outwards. That counts only the distance from the site, and the whole move is up to 2.00 Å. The distances that shorten by 0.4 Å or more, to under 3.6 Å, are 1 O–O from 3.09 to 1.40 Å, 1 O–O from 2.88 to 1.51 Å, 1 Lu–O from 4.90 to 2.99 Å, 1 Lu–O from 4.43 to 3.46 Å, 1 Ge–O from 3.66 to 2.86 Å, 1 Ge–O from 3.85 to 2.97 Å and 2 more, which may include new bonds.", "The crystal's gap in r²SCAN is 4.41 eV, and the vacancy leaves 2.0 electrons in it, about 0.4 eV above the valence band, and 2.0 electrons in it, about 0.7 eV above the valence band, and 2.0 electrons in it, about 1.4 eV above the valence band. Further filled levels lie up to about 0.2 eV above the valence band.", "A learned potential (PET-OMat) gave DFT its first guess. It also pushed the atoms around this vacancy to look for other minima, and the lowest that it reached in that way led DFT to the form that counts. Such a search can miss a still lower one. Six further starting structures for DFT had a new bond or two between the vacancy's anions. Those gave no clearly lower form. Also relaxed: the same site from a starting structure with bonded anions, 0.43 eV higher (its largest move is O's 2.43 Å, its shortest new contact is O–O at 1.41 Å and its highest filled level lies about 1.0 eV above the valence band); the same site from the undistorted crystal, 0.80 eV higher (its largest move is O's 0.96 Å, its shortest new contact is O–O at 1.31 Å and its highest filled level lies about 0.9 eV above the valence band); the same site from a starting structure with bonded anions, 0.98 eV higher (its largest move is O's 2.34 Å, its shortest new contact is O–O at 1.46 Å and its highest filled level lies about 1.2 eV above the valence band); the same site from a starting structure with bonded anions, 1.18 eV higher; the same site from a starting structure with bonded anions, 1.43 eV higher; the same site from a starting structure with bonded anions, 1.56 eV higher.", "The remaining notes are on the crystal's structure and ground state.", "The crystal lies 18 meV per atom above another structure of this formula, one built by analogy with a form of Ho₂Ge₂O₇, in space group Fd-3m."]}, "run_times": {"this_property": ["The learned potential PET-OMat, relaxations of a supercell with a vacancy (87 atoms, 1 defect position): 95 s on 16 vCPUs (Intel Xeon).", "r²SCAN relaxation in a fixed cell, 11 runs (4 k-points): from 42 s (88 atoms, 6 steps) to 5.0 min (87 atoms, spin-polarised, 16 steps) on 16 vCPUs (AMD EPYC), summing to 21 min.", "r²SCAN single point, 19 runs: from 28 s (44 atoms, 54 k-points) to 2.2 min (87 atoms, 3×3×3 k-mesh) on 16 vCPUs (AMD EPYC), summing to 15 min.", "r²SCAN single point (44 atoms, 8 k-points): 21 s on 4 vCPUs (AMD EPYC).", "Together these used 9.8 vCPU-hours.", "Its runs, timed or not, include those on the perfect crystal, but not any shared ones behind its element's energy."]}}